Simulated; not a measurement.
{"material": "amorphous HfO₂ on AlGaAs₂", "family": "amorphous insulators on silicon, germanium and other cubic channels", "design": {"channel": "AlGaAs2", "host": "Hf", "guest": null, "share": 0.3, "nitrogen": 0}, "what": "one periodic stack of amorphous HfO₂ and AlGaAs₂(001), with two interfaces", "formula": "Al24Ga24Hf42As40O96", "method": "A stack is periodic, with two abrupt interfaces on AlGaAs₂(001), and has no native oxide, interlayer, hydrogen or fixed charge. Both of the channel's faces end in Al and Ga. The insulator has just enough extra anions to take the electrons of the faces' cut bonds. The channel is an unstrained, ordered cell of eight atoms, and not a random alloy. The insulator was melted and quenched between the faces by the learned potential PET-MAD, with every mass set to 25 u, under restraints that keep the channel whole, its back bonds free of anions, the anions apart and the film unpolarised. Then r²SCAN relaxed it for up to about eight steps at one k-point, with the channel's inner planes held, and lined up the two sides by the potentials at their atoms. The insulator's edges are medians over 6 cells of the glass alone, which PET-MAD quenched and r²SCAN relaxed. They are from PBE0 with 1/ε∞ of exact exchange, in one snapshot of PET-MAD's zero-point and 300 K vibrations. The channel's edges are HSE06's at r²SCAN's lattice, with the valence edge raised as spin–orbit coupling raises r²SCAN's. The code is our DFT code, but for the channel's lattice and spin–orbit shift and the glass's ε∞, which are VASP's.", "check_against_measurements": {"summary": "This method failed its check, against internal photoemission from one group on 12 channels and photoemission from seven groups on silicon. Between channels, a change in the insulator's conduction edge over the channel's valence edge was 0.68 eV off (root mean square), where 0.5 was allowed and predicting no change gives 0.70. A change of insulator was 0.69 eV off for electrons, against 0.64, and 0.87 for holes, against 0.92. Without silica, both were about twice as far off as predicting no change. Against internal photoemission, the conduction edges of insulators other than silica lay 0.5 eV too low on silicon, on average, and 0.5 eV too high on germanium. Barriers for holes were 0.7 eV too high on average, and Al₂O₃'s and HfO₂'s on silicon 0.9 to 2.3 eV too high. Nine of the alloy channels weren't compared, SiGe among them. The channel's gap, which the barrier for electrons subtracts, is unchecked, as are the density, the permittivity and the bonds.", "properties": {}}, "caveats": ["The potential feels no long-range field, and it sets where the ions near the interface end up, and so the interface's dipole. Melting eight pairs again in r²SCAN moved their mean barriers by up to 0.7 eV, and the standard errors leave that out.", "A stack has a gap if r²SCAN gives it over 0.3 eV at its one k-point. The others are averaged in, and the mean is unsound if they are the majority.", "By our own rule, a cell is partly crystallised if its cations' strongest Bragg peak is over half a perfect crystal's. Glassy ones have 0.15 to 0.4 of it, and some lie between.", "The hybrid's gaps of these glasses can miss those of real films by about 2 eV either way. Silica's is 9.9 eV against a measured 8.9 (Afanas'ev and Stesmans, 2000)."], "this_stack": {"electron_barrier_ev": 1.361, "hole_barrier_ev": 3.135, "r2scan_gap_at_one_k_point_ev": 2.198}, "mean_of_all_stacks": {"electron_barrier_ev": 1.353, "hole_barrier_ev": 3.142, "percent_with_a_gap": 100.0}, "partly_crystallised": false, "strongest_bragg_peak_of_the_cations": 0.273, "mean_atom_of_the_channel_faces": {"bonds_to_insulator_anions": 2.125, "bonds_to_insulator_cations": 0.062, "bonds_along_the_face": 0.0, "share_with_under_four_bonds": 0.0}, "largest_force_left_ev_angstrom": 0.049, "quench_ps": 13.8, "structure_from_learned_potential": {"lattice_angstrom": [[11.347, 0.0, 0.0], [0.0, 11.347, 0.0], [0.0, 0.0, 29.773]], "sites_fractional": [["Al", 0.0368, 0.0232, 0.4824], ["Ga", 0.2479, 0.2476, 0.4781], ["Al", 0.0001, 0.4817, 0.4811], ["Ga", 0.279, 0.782, 0.4722], ["Al", 0.4917, 0.9937, 0.4866], ["Ga", 0.7693, 0.2786, 0.4654], ["Al", 0.5305, 0.5335, 0.4778], ["Ga", 0.7402, 0.7428, 0.4706], ["As", 0.1352, 0.3815, 0.4303], ["As", 0.3885, 0.1316, 0.4335], ["As", 0.1283, 0.8849, 0.4293], ["As", 0.3867, 0.6342, 0.4289], ["As", 0.6242, 0.3901, 0.4259], ["As", 0.8842, 0.1212, 0.4319], ["As", 0.6183, 0.8831, 0.4305], ["As", 0.8882, 0.6264, 0.4311], ["Al", 0.0045, 0.2524, 0.3825], ["Ga", 0.2573, 0.0088, 0.3827], ["Al", 0.004, 0.7549, 0.3823], ["Ga", 0.2572, 0.5071, 0.3822], ["Al", 0.5024, 0.2544, 0.3817], ["Ga", 0.7517, 0.001, 0.3831], ["Al", 0.5047, 0.7569, 0.3801], ["Ga", 0.7595, 0.5078, 0.3808], ["As", 0.1246, 0.125, 0.3335], ["As", 0.3754, 0.375, 0.3335], ["As", 0.1246, 0.625, 0.3335], ["As", 0.3754, 0.875, 0.3335], ["As", 0.6246, 0.125, 0.3335], ["As", 0.8754, 0.375, 0.3335], ["As", 0.6246, 0.625, 0.3335], ["As", 0.8754, 0.875, 0.3335], ["Al", 0.0, 0.0, 0.2858], ["Ga", 0.25, 0.25, 0.2858], ["Al", 0.0, 0.5, 0.2858], ["Ga", 0.25, 0.75, 0.2858], ["Al", 0.5, 0.0, 0.2858], ["Ga", 0.75, 0.25, 0.2858], ["Al", 0.5, 0.5, 0.2858], ["Ga", 0.75, 0.75, 0.2858], ["As", 0.1246, 0.375, 0.2382], ["As", 0.3754, 0.125, 0.2382], ["As", 0.1246, 0.875, 0.2382], ["As", 0.3754, 0.625, 0.2382], ["As", 0.6246, 0.375, 0.2382], ["As", 0.8754, 0.125, 0.2382], ["As", 0.6246, 0.875, 0.2382], ["As", 0.8754, 0.625, 0.2382], ["Al", 0.0, 0.25, 0.1906], ["Ga", 0.25, 0.0, 0.1906], ["Al", 0.0, 0.75, 0.1906], ["Ga", 0.25, 0.5, 0.1906], ["Al", 0.5, 0.25, 0.1906], ["Ga", 0.75, 0.0, 0.1906], ["Al", 0.5, 0.75, 0.1906], ["Ga", 0.75, 0.5, 0.1906], ["As", 0.1246, 0.125, 0.1429], ["As", 0.3754, 0.375, 0.1429], ["As", 0.1246, 0.625, 0.1429], ["As", 0.3754, 0.875, 0.1429], ["As", 0.6246, 0.125, 0.1429], ["As", 0.8754, 0.375, 0.1429], ["As", 0.6246, 0.625, 0.1429], ["As", 0.8754, 0.875, 0.1429], ["Al", 0.0005, 0.9977, 0.0949], ["Ga", 0.2557, 0.2447, 0.0925], ["Al", 0.0059, 0.4955, 0.0944], ["Ga", 0.2465, 0.7494, 0.0926], ["Al", 0.5058, 0.9918, 0.0965], ["Ga", 0.7459, 0.2546, 0.0978], ["Al", 0.4922, 0.504, 0.0909], ["Ga", 0.7539, 0.7434, 0.0946], ["As", 0.1325, 0.3747, 0.0427], ["As", 0.3824, 0.1095, 0.0474], ["As", 0.1113, 0.8667, 0.0446], ["As", 0.3669, 0.6329, 0.0398], ["As", 0.6216, 0.3681, 0.0464], ["As", 0.8681, 0.128, 0.0531], ["As", 0.6209, 0.8608, 0.0485], ["As", 0.8815, 0.6173, 0.0469], ["Al", 0.9727, 0.2704, 0.0063], ["Ga", 0.2629, 0.9729, 0.0019], ["Al", 0.0016, 0.7295, 0.9886], ["Ga", 0.2257, 0.5191, 0.9879], ["Al", 0.5297, 0.2113, 0.9999], ["Ga", 0.7375, 0.0046, 0.0056], ["Al", 0.4724, 0.7793, 0.986], ["Ga", 0.7695, 0.4709, 0.0016], ["O", 0.8203, 0.0565, 0.7869], ["Hf", 0.779, 0.4769, 0.6454], ["O", 0.0255, 0.4744, 0.5398], ["Hf", 0.094, 0.8982, 0.6532], ["O", 0.203, 0.2747, 0.6233], ["Hf", 0.3699, 0.312, 0.912], ["O", 0.4137, 0.959, 0.6625], ["Hf", 0.3924, 0.4035, 0.5737], ["O", 0.8667, 0.3549, 0.9759], ["O", 0.3331, 0.0924, 0.787], ["O", 0.6035, 0.6308, 0.8681], ["Hf", 0.1956, 0.2421, 0.7947], ["Hf", 0.0468, 0.5986, 0.7098], ["O", 0.568, 0.6742, 0.7306], ["Hf", 0.1093, 0.4209, 0.6008], ["Hf", 0.6983, 0.461, 0.8746], ["Hf", 0.6846, 0.7251, 0.9257], ["O", 0.9924, 0.1747, 0.9615], ["O", 0.3457, 0.858, 0.9696], ["Hf", 0.414, 0.9479, 0.8134], ["O", 0.1922, 0.958, 0.7041], ["O", 0.9782, 0.5631, 0.7717], ["Hf", 0.6303, 0.6662, 0.7939], ["O", 0.5982, 0.0882, 0.6329], ["Hf", 0.1696, 0.8402, 0.7619], ["Hf", 0.8801, 0.1868, 0.7366], ["O", 0.848, 0.7637, 0.9636], ["Hf", 0.2547, 0.3339, 0.6889], ["Hf", 0.7874, 0.7646, 0.6565], ["O", 0.8449, 0.366, 0.7499], ["O", 0.4186, 0.7077, 0.6677], ["O", 0.6696, 0.8684, 0.6881], ["Hf", 0.4868, 0.8262, 0.7069], ["O", 0.5228, 0.0093, 0.735], ["O", 0.2632, 0.2817, 0.5403], ["O", 0.651, 0.4401, 0.6938], ["O", 0.7347, 0.7872, 0.5926], ["O", 0.7489, 0.5084, 0.5781], ["O", 0.5212, 0.6594, 0.9486], ["O", 0.0318, 0.5779, 0.8596], ["Hf", 0.9427, 0.5544, 0.9159], ["O", 0.5078, 0.4166, 0.8729], ["Hf", 0.6041, 0.2144, 0.8511], ["O", 0.876, 0.6146, 0.68], ["O", 0.4894, 0.2482, 0.588], ["O", 0.9357, 0.1652, 0.8797], ["O", 0.7541, 0.5446, 0.9364], ["O", 0.9913, 0.2229, 0.7895], ["Hf", 0.6518, 0.1676, 0.5715], ["Hf", 0.2403, 0.878, 0.9014], ["O", 0.0596, 0.0598, 0.6229], ["O", 0.199, 0.1932, 0.7283], ["O", 0.67, 0.6303, 0.6448], ["O", 0.1087, 0.4051, 0.8095], ["Hf", 0.1097, 0.1427, 0.9128], ["O", 0.8368, 0.0607, 0.684], ["O", 0.7729, 0.7759, 0.7849], ["O", 0.889, 0.8939, 0.8435], ["Hf", 0.6141, 0.6542, 0.5742], ["O", 0.6264, 0.1077, 0.972], ["O", 0.1362, 0.1344, 0.499], ["O", 0.4556, 0.4538, 0.5175], ["O", 0.3532, 0.8659, 0.7516], ["O", 0.2039, 0.8194, 0.6169], ["O", 0.8858, 0.417, 0.8795], ["O", 0.2319, 0.7365, 0.528], ["Hf", 0.9201, 0.8789, 0.9135], ["O", 0.8004, 0.0618, 0.5848], ["O", 0.7868, 0.5585, 0.8191], ["O", 0.3361, 0.5603, 0.8315], ["O", 0.5868, 0.8641, 0.9548], ["Hf", 0.5691, 0.0002, 0.9107], ["O", 0.2981, 0.3808, 0.7569], ["O", 0.7346, 0.2684, 0.5275], ["O", 0.5694, 0.0422, 0.829], ["Hf", 0.6562, 0.0507, 0.6933], ["O", 0.0783, 0.7454, 0.8097], ["Hf", 0.6647, 0.361, 0.7556], ["O", 0.5109, 0.5233, 0.6037], ["O", 0.2542, 0.5025, 0.588], ["O", 0.3769, 0.1884, 0.6765], ["Hf", 0.1642, 0.5778, 0.8113], ["O", 0.4794, 0.7612, 0.5747], ["Hf", 0.5061, 0.5581, 0.6721], ["Hf", 0.9263, 0.4079, 0.8096], ["Hf", 0.4161, 0.5972, 0.8965], ["Hf", 0.1517, 0.1456, 0.5682], ["O", 0.4161, 0.9364, 0.8843], ["Hf", 0.7165, 0.9346, 0.8189], ["Hf", 0.9118, 0.164, 0.6315], ["O", 0.2939, 0.7128, 0.8991], ["O", 0.5675, 0.4979, 0.7843], ["Hf", 0.8679, 0.9076, 0.565], ["O", 0.5318, 0.2736, 0.7902], ["O", 0.3773, 0.8998, 0.5027], ["O", 0.6308, 0.6361, 0.5043], ["O", 0.821, 0.8341, 0.5102], ["O", 0.2044, 0.28, 0.9244], ["O", 0.145, 0.1382, 0.8447], ["O", 0.0547, 0.7754, 0.7049], ["Hf", 0.8209, 0.1859, 0.9274], ["O", 0.8616, 0.7036, 0.8865], ["O", 0.9301, 0.8448, 0.6273], ["Hf", 0.4161, 0.4097, 0.8045], ["O", 0.4825, 0.1671, 0.8967], ["O", 0.9664, 0.2489, 0.6842], ["O", 0.6979, 0.2018, 0.7268], ["O", 0.3189, 0.4878, 0.9339], ["O", 0.1946, 0.6397, 0.7494], ["O", 0.3924, 0.4289, 0.6727], ["Hf", 0.9105, 0.7043, 0.8203], ["Hf", 0.8634, 0.3823, 0.5568], ["O", 0.4413, 0.3023, 0.9701], ["O", 0.7763, 0.2904, 0.6154], ["O", 0.0657, 0.8073, 0.9409], ["O", 0.0001, 0.256, 0.577], ["O", 0.8307, 0.0037, 0.9505], ["O", 0.5569, 0.8268, 0.8037], ["O", 0.0626, 0.9714, 0.7755], ["O", 0.3198, 0.3008, 0.8415], ["O", 0.0646, 0.5827, 0.9659], ["O", 0.8768, 0.3906, 0.4874], ["O", 0.7158, 0.0916, 0.8815], ["O", 0.6908, 0.3032, 0.9073], ["O", 0.6868, 0.8662, 0.8825], ["O", 0.5664, 0.0593, 0.5315], ["Hf", 0.4188, 0.1018, 0.6218], ["O", 0.2192, 0.0284, 0.944], ["Hf", 0.3309, 0.0583, 0.7206], ["O", 0.0138, 0.9824, 0.5385], ["Hf", 0.9876, 0.0501, 0.8254], ["O", 0.1298, 0.4685, 0.6745], ["O", 0.9402, 0.4529, 0.6199], ["O", 0.2548, 0.8781, 0.8301], ["Hf", 0.3228, 0.8338, 0.5675], ["O", 0.293, 0.0341, 0.5804], ["O", 0.064, 0.9667, 0.8852], ["O", 0.7326, 0.3348, 0.8229]]}, "structure_after_r2scan": {"lattice_angstrom": [[11.347, 0.0, 0.0], [0.0, 11.347, 0.0], [0.0, 0.0, 29.773]], "sites_fractional": [["Al", 0.0275, 0.0184, 0.4816], ["Ga", 0.2391, 0.2426, 0.478], ["Al", 0.9931, 0.4774, 0.481], ["Ga", 0.2742, 0.7789, 0.4715], ["Al", 0.485, 0.9892, 0.4853], ["Ga", 0.7638, 0.2741, 0.4649], ["Al", 0.5258, 0.5318, 0.476], ["Ga", 0.7351, 0.7395, 0.4707], ["As", 0.131, 0.3798, 0.4304], ["As", 0.3828, 0.1299, 0.4336], ["As", 0.1246, 0.8822, 0.4292], ["As", 0.3821, 0.6331, 0.4283], ["As", 0.621, 0.3874, 0.4255], ["As", 0.8796, 0.1193, 0.4313], ["As", 0.6155, 0.8804, 0.4302], ["As", 0.8846, 0.6245, 0.4317], ["Al", 0.0024, 0.2508, 0.3824], ["Ga", 0.2546, 0.0065, 0.3826], ["Al", 0.0015, 0.7524, 0.3821], ["Ga", 0.2547, 0.5045, 0.3818], ["Al", 0.4994, 0.2517, 0.3816], ["Ga", 0.7492, 0.9987, 0.3825], ["Al", 0.5024, 0.7547, 0.3798], ["Ga", 0.7576, 0.5057, 0.3807], ["As", 0.1246, 0.125, 0.3335], ["As", 0.3754, 0.375, 0.3335], ["As", 0.1246, 0.625, 0.3335], ["As", 0.3754, 0.875, 0.3335], ["As", 0.6246, 0.125, 0.3335], ["As", 0.8754, 0.375, 0.3335], ["As", 0.6246, 0.625, 0.3335], ["As", 0.8754, 0.875, 0.3335], ["Al", 0.0, 0.0, 0.2858], ["Ga", 0.25, 0.25, 0.2858], ["Al", 0.0, 0.5, 0.2858], ["Ga", 0.25, 0.75, 0.2858], ["Al", 0.5, 0.0, 0.2858], ["Ga", 0.75, 0.25, 0.2858], ["Al", 0.5, 0.5, 0.2858], ["Ga", 0.75, 0.75, 0.2858], ["As", 0.1246, 0.375, 0.2382], ["As", 0.3754, 0.125, 0.2382], ["As", 0.1246, 0.875, 0.2382], ["As", 0.3754, 0.625, 0.2382], ["As", 0.6246, 0.375, 0.2382], ["As", 0.8754, 0.125, 0.2382], ["As", 0.6246, 0.875, 0.2382], ["As", 0.8754, 0.625, 0.2382], ["Al", 0.0, 0.25, 0.1906], ["Ga", 0.25, 0.0, 0.1906], ["Al", 0.0, 0.75, 0.1906], ["Ga", 0.25, 0.5, 0.1906], ["Al", 0.5, 0.25, 0.1906], ["Ga", 0.75, 0.0, 0.1906], ["Al", 0.5, 0.75, 0.1906], ["Ga", 0.75, 0.5, 0.1906], ["As", 0.1246, 0.125, 0.1429], ["As", 0.3754, 0.375, 0.1429], ["As", 0.1246, 0.625, 0.1429], ["As", 0.3754, 0.875, 0.1429], ["As", 0.6246, 0.125, 0.1429], ["As", 0.8754, 0.375, 0.1429], ["As", 0.6246, 0.625, 0.1429], ["As", 0.8754, 0.875, 0.1429], ["Al", 0.998, 0.0007, 0.0941], ["Ga", 0.2566, 0.2434, 0.0931], ["Al", 0.0042, 0.4956, 0.0946], ["Ga", 0.2488, 0.7486, 0.0938], ["Al", 0.5046, 0.9927, 0.0959], ["Ga", 0.7472, 0.2528, 0.0977], ["Al", 0.4942, 0.5025, 0.0909], ["Ga", 0.7534, 0.7458, 0.0965], ["As", 0.1309, 0.3694, 0.0436], ["As", 0.3833, 0.1113, 0.046], ["As", 0.1161, 0.8679, 0.0461], ["As", 0.3659, 0.6289, 0.0402], ["As", 0.6247, 0.3668, 0.0453], ["As", 0.8684, 0.1333, 0.049], ["As", 0.6176, 0.8562, 0.0484], ["As", 0.8842, 0.6286, 0.0498], ["Al", 0.9663, 0.2897, 0.0014], ["Ga", 0.2593, 0.976, 0.0009], ["Al", 0.0332, 0.7235, 0.9895], ["Ga", 0.2244, 0.5104, 0.9903], ["Al", 0.5329, 0.2101, 0.9981], ["Ga", 0.7355, 0.9975, 0.0066], ["Al", 0.463, 0.7753, 0.9863], ["Ga", 0.7659, 0.4899, 0.0053], ["O", 0.8039, 0.0467, 0.7853], ["Hf", 0.7672, 0.4686, 0.645], ["O", 0.0172, 0.4672, 0.5398], ["Hf", 0.0808, 0.8872, 0.6527], ["O", 0.1885, 0.2667, 0.624], ["Hf", 0.3566, 0.2998, 0.9125], ["O", 0.4011, 0.9548, 0.6614], ["Hf", 0.3825, 0.3979, 0.5706], ["O", 0.8925, 0.4111, 0.9751], ["O", 0.3116, 0.0814, 0.7864], ["O", 0.5726, 0.6178, 0.8659], ["Hf", 0.1785, 0.2314, 0.7956], ["Hf", 0.0332, 0.5874, 0.7136], ["O", 0.5598, 0.6663, 0.7273], ["Hf", 0.0992, 0.4132, 0.6011], ["Hf", 0.6861, 0.451, 0.8755], ["Hf", 0.6505, 0.7128, 0.9178], ["O", 0.9627, 0.1894, 0.9571], ["O", 0.3433, 0.8626, 0.9687], ["Hf", 0.395, 0.9369, 0.8113], ["O", 0.1746, 0.9508, 0.7034], ["O", 0.9611, 0.546, 0.777], ["Hf", 0.6089, 0.6557, 0.7916], ["O", 0.5835, 0.0853, 0.6322], ["Hf", 0.1502, 0.8303, 0.7624], ["Hf", 0.862, 0.1779, 0.7355], ["O", 0.8936, 0.718, 0.9592], ["Hf", 0.2392, 0.3268, 0.6901], ["Hf", 0.7729, 0.7549, 0.6559], ["O", 0.8265, 0.3559, 0.7498], ["O", 0.4038, 0.7009, 0.6675], ["O", 0.6543, 0.862, 0.686], ["Hf", 0.4723, 0.8188, 0.7067], ["O", 0.5056, 0.0024, 0.7342], ["O", 0.2503, 0.2769, 0.5403], ["O", 0.6386, 0.4315, 0.6927], ["O", 0.7257, 0.7758, 0.591], ["O", 0.7377, 0.4995, 0.5773], ["O", 0.4957, 0.6555, 0.9469], ["O", 0.0237, 0.596, 0.8704], ["Hf", 0.9281, 0.5539, 0.9255], ["O", 0.4987, 0.392, 0.8706], ["Hf", 0.5829, 0.2067, 0.8499], ["O", 0.8629, 0.606, 0.6812], ["O", 0.4769, 0.2435, 0.5864], ["O", 0.9133, 0.1526, 0.877], ["O", 0.7263, 0.5434, 0.9374], ["O", 0.9746, 0.2144, 0.7887], ["Hf", 0.6408, 0.1617, 0.5707], ["Hf", 0.2237, 0.8733, 0.9015], ["O", 0.0451, 0.0499, 0.6227], ["O", 0.182, 0.1856, 0.7283], ["O", 0.6582, 0.6214, 0.6436], ["O", 0.0891, 0.3952, 0.8175], ["Hf", 0.089, 0.1364, 0.9123], ["O", 0.8195, 0.0544, 0.6831], ["O", 0.753, 0.7683, 0.7851], ["O", 0.8646, 0.8882, 0.8459], ["Hf", 0.6039, 0.6438, 0.5734], ["O", 0.6313, 0.1033, 0.9704], ["O", 0.1288, 0.1282, 0.4976], ["O", 0.4485, 0.4546, 0.5159], ["O", 0.3341, 0.8579, 0.7494], ["O", 0.1905, 0.815, 0.6148], ["O", 0.8688, 0.4312, 0.8768], ["O", 0.2245, 0.7316, 0.5269], ["Hf", 0.9204, 0.8554, 0.9139], ["O", 0.7874, 0.0531, 0.5846], ["O", 0.7541, 0.5507, 0.8161], ["O", 0.3132, 0.5447, 0.8338], ["O", 0.5797, 0.8542, 0.9541], ["Hf", 0.548, 0.9866, 0.909], ["O", 0.2722, 0.3716, 0.7591], ["O", 0.7285, 0.2593, 0.5268], ["O", 0.5476, 0.0361, 0.8261], ["Hf", 0.6383, 0.0432, 0.6922], ["O", 0.0454, 0.7399, 0.8073], ["Hf", 0.6463, 0.3533, 0.7546], ["O", 0.4988, 0.5121, 0.6043], ["O", 0.2462, 0.4934, 0.5896], ["O", 0.361, 0.1834, 0.6767], ["Hf", 0.1368, 0.5703, 0.8179], ["O", 0.4684, 0.7497, 0.5739], ["Hf", 0.4924, 0.551, 0.6719], ["Hf", 0.908, 0.3863, 0.8104], ["Hf", 0.391, 0.589, 0.8963], ["Hf", 0.1362, 0.1346, 0.5671], ["O", 0.3973, 0.928, 0.8815], ["Hf", 0.6959, 0.9278, 0.8169], ["Hf", 0.8986, 0.156, 0.6311], ["O", 0.2749, 0.7068, 0.8996], ["O", 0.5404, 0.4898, 0.7801], ["Hf", 0.859, 0.9013, 0.5653], ["O", 0.5136, 0.2647, 0.789], ["O", 0.3714, 0.8954, 0.5022], ["O", 0.626, 0.6324, 0.5034], ["O", 0.8161, 0.8342, 0.5092], ["O", 0.1907, 0.2671, 0.9256], ["O", 0.125, 0.1296, 0.8456], ["O", 0.0454, 0.7616, 0.704], ["Hf", 0.7969, 0.1593, 0.9252], ["O", 0.823, 0.6971, 0.8857], ["O", 0.9162, 0.8363, 0.6277], ["Hf", 0.396, 0.3998, 0.8044], ["O", 0.4685, 0.154, 0.8977], ["O", 0.9512, 0.2412, 0.6841], ["O", 0.6796, 0.1938, 0.7261], ["O", 0.308, 0.4744, 0.9344], ["O", 0.1743, 0.6276, 0.7545], ["O", 0.3791, 0.4249, 0.6803], ["Hf", 0.8829, 0.6906, 0.8216], ["Hf", 0.8545, 0.3754, 0.5563], ["O", 0.4398, 0.2965, 0.9685], ["O", 0.7651, 0.2825, 0.6147], ["O", 0.0822, 0.8128, 0.9425], ["O", 0.988, 0.2476, 0.5766], ["O", 0.8262, 0.9737, 0.9493], ["O", 0.5342, 0.8179, 0.7979], ["O", 0.0461, 0.965, 0.7745], ["O", 0.306, 0.2852, 0.8419], ["O", 0.0808, 0.5809, 0.9685], ["O", 0.8693, 0.3871, 0.4869], ["O", 0.6951, 0.0733, 0.8788], ["O", 0.6873, 0.2905, 0.9075], ["O", 0.6444, 0.8528, 0.8762], ["O", 0.559, 0.0536, 0.5304], ["Hf", 0.4045, 0.1002, 0.6215], ["O", 0.203, 0.027, 0.9437], ["Hf", 0.3125, 0.0505, 0.7197], ["O", 0.0052, 0.9831, 0.5388], ["Hf", 0.9673, 0.0371, 0.825], ["O", 0.1151, 0.4619, 0.676], ["O", 0.9287, 0.4449, 0.6195], ["O", 0.236, 0.8621, 0.8281], ["Hf", 0.3144, 0.8283, 0.5668], ["O", 0.2821, 0.0297, 0.5795], ["O", 0.0498, 0.9555, 0.8835], ["O", 0.7155, 0.3231, 0.8227]]}, "definitions": "The barrier for holes is the channel's valence edge less the insulator's, and that for electrons is the insulator's conduction edge less the channel's. By our own rule, the glass's valence edge passes over one filled level for every 20 anions, which in oxides usually puts it 0.2 to 0.7 eV under the highest, and with nitrogen can put it further. Its conduction edge passes over up to as many empty levels that are spread over fewer than ten atoms.", "run_times": ["r²SCAN and HSE06 on the channel's crystal in our DFT code (8 atoms): 41 s on 16 vCPUs (AMD EPYC).", "melt, quench and vibrations of the glass with PET-MAD, 6 runs (99 atoms): 858 to 1,550 s each on 4 vCPUs (AMD EPYC, Intel Xeon).", "r²SCAN relaxation of the glass in our DFT code, 6 runs (99 atoms): 121 to 575 s each on 16 vCPUs (AMD EPYC, Intel Xeon).", "levels of the glass in our DFT code, once with HSE06 and twice with dielectric-dependent PBE0, 6 runs (99 atoms): 457 to 883 s each on 16 vCPUs (AMD EPYC, Intel Xeon).", "melt and quench of the insulator on the channel with PET-MAD, 10 runs (226 atoms): 554 to 1,288 s each on 16 vCPUs (AMD EPYC, Intel Xeon).", "r²SCAN relaxation of the stack in our DFT code, 10 runs (226 atoms): 260 to 471 s each on 16 vCPUs (AMD EPYC, Intel Xeon)."]}